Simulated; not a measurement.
{"formula": "Ti4N", "space_group": "Pm-3m", "property": "electron–phonon coupling and superconductivity", "method": {"name": "An attempt at harmonic phonons and their coupling to the electrons by linear response in r²SCAN, without spin–orbit coupling, and then at the isotropic Eliashberg equations, with an assumed μ* of 0.13, the conventional value (arXiv:cond-mat/9604124), which we take at the phonons' root mean square energy", "program": "dft", "known_error": "In our tests on 39 superconductors it gave 0.3 to 5.5 times the measured transition temperature, and typically 1.3 times, on 20 its λ was typically 1.5 times the value inferred from experiment, and a few metals that hardly superconduct, or don't, got transitions of up to 12 K."}, "notes": ["Spin fluctuations are left out, and if they are strong here they would lower the transition, or remove it."], "caution": "Some of these results are doubtful; see the notes after them.", "values": {"electron_phonon_coupling_lambda": null, "superconducting_temperature_K": null}, "structure": {"cell": {"a": 4.156}, "sites": [["Ti", "1a", 0, 0, 0], ["Ti", "3c", 0, 0.5, 0.5], ["N", "1b", 0.5, 0.5, 0.5]], "relaxed_in": "r²SCAN", "starting_structure": "a calculated one from the Alexandria database"}, "ground_state": {"method": "r²SCAN", "program": "dft", "energy_above_hull_meV_per_atom": 58, "magnetic_order": "antiferromagnetic"}, "notes_on_the_results": {"notes": ["No value is given. The ground state has moments, which a run in PBEsol didn't keep, and this calculation is of the crystal without them.", "The run's numbers follow all the same. They may be far off.", "The DFT code relaxed the crystal again in r²SCAN, where its volume is 0.2% larger. Linear response gave its harmonic phonons and their coupling to the electrons, on a mesh that stands for a supercell 12 Å wide. The electrons' smearing of 0.4 eV, with which the phonons were calculated, can hide a weak charge-density wave. For the sums over the Fermi surface, the phonons and their coupling were interpolated onto a much denser mesh.", "Coupling: λ = 0.44, with 0.98 states per eV per atom at r²SCAN's Fermi level. The phonons that couple have a logarithmic mean of 24.1 meV and a root mean square of 27.9 meV, so λ⟨ω²⟩ = 343 meV². That product goes inversely as the mass of the atoms that move, so it weighs light atoms most, and compares the strength of scattering only between crystals of like masses. The highest phonon is 73.5 meV.", "Phonons under 26.4 meV give half of λ. By wavevector, the 41% of the zone that couples most strongly gives half. The three lowest of the 15 branches give 27%. By the atoms that move, Ti gives 0.42 and N gives 0.02.", "Transition: the isotropic Eliashberg equations give 0.87 K with an assumed repulsion of μ* = 0.13 at the phonons' root mean square energy, 1.8 K with 0.10 and 0.35 K with 0.16. McMillan's formula gives 0.99 K, and Allen and Dynes's 1.0 K.", "The anisotropic equations, which let the gap vary over the Fermi surface as it can in a clean crystal, and follow the density of states away from the Fermi level, give 1.1 K. At a quarter of that temperature, the middle 90% of the states at the Fermi level have gaps of 0.11 to 0.21 meV, a spread of 61% of their mean.", "The coupling makes the electrons 1 + λ = 1.44 times as heavy, and with that their heat capacity over the temperature is γ = 16.67 mJ/(mol K²) per formula unit. The bands alone give a plasma energy of E = 3.5 eV and a Fermi speed of v = 0.27 × 10⁶ m/s, in the mean over directions. Without defects, the London penetration depth is then ħc√(1 + λ)/E = 67 nm. Mitrović's fit gives a superconducting gap of Δ = 0.133 meV for the isotropic transition, and so a coherence length of ħv/(πΔ(1 + λ)) = 290 nm.", "With an eighth of the points on the mesh for the Fermi surface, λ comes out within 1%, and the transition within 0.1 K. The full mesh's density of states is within 3% of the converged one. The phonons' own mesh wasn't refined. The phonons were calculated directly at none of the wavevectors that would double the primitive cell, so an instability there could be missed.", "The remaining notes are on the crystal's structure and ground state.", "Another structure of this formula, one from Alexandria in space group P2/m, lies 30 meV per atom below the crystal.", "DFT often gives a metal weak moments that the real one lacks, so this one's may not be real."]}, "run_times": {"this_property": ["r²SCAN single point, 2 runs (5 atoms): 5 s (128 k-points) and 7 s (1,372 k-points) on 4 vCPUs (Intel Xeon).", "r²SCAN relaxation (5 atoms, 9×9×9 k-mesh, 5 steps): 9 s on 4 vCPUs (Intel Xeon).", "r²SCAN DFPT electron–phonon coupling with its ground state, Boltzmann resistivity and Eliashberg equations (5 atoms, 9×9×9 k-mesh, 3×3×3 q-mesh, 24×24×24 fine k- and q-mesh): 2.1 min on 16 vCPUs (AMD EPYC).", "Together these used 34 vCPU-minutes."]}}